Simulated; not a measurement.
{"formula": "C20H11NO2", "space_group": "C2/c", "property": "band gap", "method": {"name": "HSE06, without phonons or spin–orbit coupling, but for the values that name the coupling", "program": "dft", "known_error": ""}, "notes": ["HSE06's band edges were sought on its k-mesh, at points where the ground state's bands lie at or near their edges, and where its own levels pointed to a narrower gap. So a place that symmetry doesn't fix is usually taken from those bands, and is only rough.", "Coordinates of k are in the reciprocal axes of the conventional cell."], "structure": {"cell": {"a": 9.021, "b": 13.331, "c": 10.435, "beta": 90.28}, "sites": [["C", "4e", 0, 0.1322, 0.25], ["C", "4e", 0, 0.3432, 0.25], ["C", "8f", 0.0599, 0.4057, 0.8811], ["C", "8f", 0.0932, 0.4976, 0.3372], ["C", "8f", 0.1201, 0.185, 0.2984], ["C", "8f", 0.1212, 0.2895, 0.3014], ["C", "8f", 0.1505, 0.3597, 0.9708], ["C", "8f", 0.1919, 0.0034, 0.5219], ["C", "8f", 0.2174, 0.4477, 0.3886], ["C", "8f", 0.2234, 0.0924, 0.9805], ["C", "8f", 0.247, 0.3421, 0.3593], ["H", "4e", 0, 0.0509, 0.25], ["H", "8f", 0.0375, 0.3657, 0.6513], ["H", "8f", 0.0978, 0.0451, 0.4856], ["H", "8f", 0.1194, 0.2857, 1.0041], ["H", "8f", 0.1515, 0.1294, 0.9115], ["H", "8f", 0.2162, 0.1468, 0.337], ["O", "8f", 0.1359, 0.2, 0.612], ["N", "4e", 0, 0.4471, 0.25]], "relaxed_in": "r²SCAN+rVV10", "starting_structure": "a measured one from the Crystallography Open Database"}, "values": {"band_gap_eV": 2.65, "gap_type": "indirect", "valence_top_at": "Γ", "conduction_bottom_at": "near k = (0.67, 0, 0.42)", "least_direct_gap_eV": 2.75, "least_direct_gap_at": "Γ", "band_gap_with_spin_orbit_eV": 2.65}, "ground_state": {"method": "r²SCAN+rVV10", "program": "dft", "energy_above_hull_meV_per_atom": 202, "band_gap_eV": 2.05, "magnetic_order": "none"}, "notes_on_the_results": {"notes": ["Spin–orbit coupling doesn't change the gap in r²SCAN on this structure, and so is taken not to change HSE06's.", "The remaining notes are on the crystal's structure and ground state.", "Its volume ends 6% smaller than in the measured structure from which it began. The calculation leaves out thermal and zero-point expansion."]}, "run_times": {"this_property": ["HSE06 single point with band energies (68 atoms, 18 k-points, bands at 6 k-points): 59 s on 32 vCPUs (Intel Xeon).", "r²SCAN single point, 2 runs (68 atoms): 16 s (18 k-points) and 17 s (63 k-points) on 16 vCPUs (Intel Xeon).", "r²SCAN single point with band energies, 2 runs (68 atoms, 18 k-points): 20 s (bands at 52 k-points) and 22 s (bands at 15 k-points) on 16 vCPUs (Intel Xeon).", "r²SCAN+SOC single point with band energies (68 atoms, 18 k-points, with a search for the band edges over many further k-points): 13 s on 16 vCPUs (AMD EPYC).", "Together these used 55 vCPU-minutes.", "Of these, the runs added for a study of the band edges with spin–orbit coupling (methods run: r²SCAN, r²SCAN+SOC) used 23 vCPU-minutes.", "A calculation may also rest on runs that weren't added for it."]}}